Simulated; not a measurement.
{"formula": "EuCd11", "space_group": "I4_1/amd", "property": "Mössbauer parameters", "of": {"nucleus": "151Eu"}, "method": {"name": "r²SCAN", "program": "dft", "known_error": "In our tests its isomer shifts missed 26 measured ones by 1.3 mm/s on average, of a range of 14."}, "notes": ["The parameters are for atoms at rest. Velocities are for the γ ray of 21.54 keV. The coupling is eQVzz, for the ground level's tabulated quadrupole moment Q of +903 mb (Stone, IAEA, INDC(NDS)-0833, 2021).", "The isomer shift is against EuF₃, from the density at the nucleus by a straight line that is fitted to the measured shifts of 26 sites. It spreads the shifts of Eu(II) about half as widely again as they are measured. For Eu(III) it has held only in oxides and a fluoride. Beside Cl and Br, r²SCAN left that ion partly divalent, and its shift 4 mm/s too low. We haven't compared this nucleus's calculated couplings with measured ones.", "Spin–orbit coupling is left out, which can move the gradients at and beside Eu. In our tests it moved some heavy elements' by next to nothing, and Bi's in Bi₂Se₃ by over half.", "The gradients are those of the magnetic state, whose order, uneven filling of the orbitals or slight distortion can give a site a gradient or an asymmetry that the structure's symmetry forbids.", "In a metal, Eu that is really trivalent or of intermediate valence can come out too nearly divalent, with a shift that is several mm/s too low.", "The remaining notes are on the crystal's structure and ground state.", "r²SCAN puts Eu's filled 4f levels too high, which narrows the gap of a compound of divalent Eu or closes it, and its volume can be 5% too small.", "r²SCAN can choose the wrong magnetic order in a metal."], "caution": "Some of these results are doubtful; see the notes after them.", "structure": {"origin_choice": 2, "cell": {"a": 11.944, "c": 7.671}, "sites": [["Eu", "4a", 0, 0.75, 0.125], ["Cd", "4b", 0, 0.25, 0.375], ["Cd", "8d", 0, 0, 0.5], ["Cd", "32i", 0.1205, 0.047, 0.1734]], "relaxed_in": "r²SCAN", "starting_structure": "a calculated one from the Materials Project"}, "values": {"sites": {"Eu": {"isomer_shift_mm_per_s": -13.1, "quadrupole_coupling_mm_per_s": -1.29, "Vzz_1e21_V_per_m2": -1.03, "asymmetry": 0, "Vzz_axis": "along c (towards a neighbouring Cd)"}}}, "ground_state": {"method": "r²SCAN", "program": "dft", "energy_above_hull_meV_per_atom": 12, "magnetic_order": "ferromagnetic", "kind_of_order_is_decided_in_this_method": false}, "notes_on_the_results": {"notes": ["At Eu, a coarser mesh of k-points changes the quadrupole coupling by 0.31 mm/s.", "No hyperfine field is given, since in our tests at Eu and Gd its contact part was 3 to 8 times the whole measured field.", "The remaining notes are on the crystal's structure and ground state.", "The crystal lies 12 meV per atom above another structure of this formula, one built by analogy with a form of PrCd₁₁, in space group Pm-3m.", "The magnetic order is undecided, since the lowest states are too close to rank with confidence."]}, "run_times": {"this_property": ["r²SCAN single point with electric field gradients, 2 runs (24 atoms, spin-polarised): 60 s (180 k-points) and 98 s (360 k-points) on 16 vCPUs (AMD EPYC)."]}}